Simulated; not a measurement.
{"formula": "Sr4Fe3RuO12", "space_group": "P4/mmm", "property": "electric field gradients and quadrupole couplings", "method": {"name": "r²SCAN+U (U = 2.5 eV on Fe)", "program": "dft", "known_error": "In our tests on 74 crystals, none a known magnet or with a U, 83 quadrupole couplings lay typically 10% from the measured ones, but small ones can be far off, and in four salts with nearly degenerate d orbitals Fe's Mössbauer splittings were mostly 1.6 to 3 times too large."}, "notes": ["The gradients are for atoms at rest. Vzz is the tensor's principal value of largest size. A coupling is the size of eQVzz/h, for the isotope's tabulated quadrupole moment Q (Stone, IAEA, INDC(NDS)-0833, 2021). A site's number counts its element's sites in the structure's order.", "The gradients are those of the magnetic state, whose order, uneven filling of the orbitals or slight distortion can give a site a gradient or an asymmetry that the structure's symmetry forbids. Where it makes a site's atoms differ, the largest is given. An NQR line leaves out the hyperfine field of that order, which would split it.", "The remaining notes are on the crystal's structure and ground state.", "r²SCAN+U can choose the wrong magnetic order, or give one to a crystal that really has none."], "caution": "The crystal's structure or ground state is in some doubt; see the notes after the results.", "values": {"sites": {"Sr": {"Vzz_1e21_V_per_m2": -0.94, "asymmetry": 0.78, "isotope": "87Sr", "quadrupole_coupling_size_MHz": 6.96, "highest_NQR_line_MHz": 1.1}, "Fe1": {"Vzz_1e21_V_per_m2": -1.26, "asymmetry": 0.0}, "Fe2": {"Vzz_1e21_V_per_m2": 2.22, "asymmetry": 0.0}, "Fe3": {"Vzz_1e21_V_per_m2": -1.59, "asymmetry": 0.0}, "Ru": {"Vzz_1e21_V_per_m2": 1.61, "asymmetry": 0.0, "isotope": "101Ru", "quadrupole_coupling_size_MHz": 18.0, "highest_NQR_line_MHz": 5.39}, "O1": {"Vzz_1e21_V_per_m2": 11.7, "asymmetry": 0.0, "Vzz_axis": "along c (towards a neighbouring Fe)", "isotope": "17O", "quadrupole_coupling_size_MHz": 7.23, "highest_NQR_line_MHz": 2.17}, "O2": {"Vzz_1e21_V_per_m2": 8.72, "asymmetry": 0.0, "Vzz_axis": "along c (along its bonds to Fe and Ru)", "isotope": "17O", "quadrupole_coupling_size_MHz": 5.4, "highest_NQR_line_MHz": 1.62}, "O3": {"Vzz_1e21_V_per_m2": 12.0, "asymmetry": 0.05, "Vzz_axis": "at right angles to c (towards a neighbouring Fe)", "isotope": "17O", "quadrupole_coupling_size_MHz": 7.42, "highest_NQR_line_MHz": 2.22}, "O4": {"Vzz_1e21_V_per_m2": 7.73, "asymmetry": 0.08, "Vzz_axis": "at right angles to c (along its bonds to Fe and Ru)", "isotope": "17O", "quadrupole_coupling_size_MHz": 4.79, "highest_NQR_line_MHz": 1.43}}}, "structure": {"cell": {"a": 5.499, "c": 7.768}, "sites": [["Sr", "4i", 0, 0.5, 0.2433], ["Fe", "1a", 0, 0, 0], ["Fe", "1b", 0, 0, 0.5], ["Fe", "1c", 0.5, 0.5, 0], ["Ru", "1d", 0.5, 0.5, 0.5], ["O", "2g", 0, 0, 0.2429], ["O", "2h", 0.5, 0.5, 0.2512], ["O", "4j", 0.2465, 0.2465, 0], ["O", "4k", 0.2527, 0.2527, 0.5]], "relaxed_in": "r²SCAN+U (U = 2.5 eV on Fe)", "starting_structure": "a guess, made by putting other elements into another crystal's structure, and relaxing or resizing it with learned potentials"}, "ground_state": {"method": "r²SCAN+U", "program": "dft", "energy_above_hull_meV_per_atom": 7, "magnetic_order": "ferrimagnetic"}, "notes_on_the_results": {"notes": ["By Löwdin's projections, O1's p orbital along the axis of Vzz holds 1.50 electrons, and the two across it 1.76 each on average; O2's p orbital along the axis of Vzz holds 1.53 electrons, and the two across it 1.72 each on average; O3's p orbital along the axis of Vzz holds 1.50 electrons, and the two across it 1.76 each on average. These counts move charge from anions to cations, so they compare only between sites with like neighbours, and to about 0.03 electron. In our tests such counts followed large changes of a gradient, but not always those of about 10%.", "At Sr, Fe1, Fe2, Fe3 and Ru, a coarser mesh of k-points may change the gradient by up to a quarter, or by 0.04 × 10²¹ V/m² where it is small.", "The remaining notes are on the crystal's structure and ground state.", "The Fe ions lie on a symmetry axis and, by a rough count from the net moment, may have their d level partly filled, and no run started from a Jahn–Teller distortion that alternates from ion to ion. So r²SCAN+U could have missed a gap that needs such a distortion, or an order of the orbitals or charges.", "The electrons with a U may settle in several states, and this is the lowest that a search found in this cell.", "The crystal comes out as a metal with its U, which suits insulators: a U favours moments, and an order of charges or orbitals that would open a gap can be missed.", "The ground state leaves out spin–orbit coupling, which is strong on Ru, and can change or remove the moments, and with them the order and any gap."]}, "run_times": {"this_property": ["r²SCAN+U single point with electric field gradients, 2 runs (20 atoms, spin-polarised): 37 s (392 k-points) and 52 s (768 k-points) on 16 vCPUs (AMD EPYC).", "r²SCAN+U single point (20 atoms, 392 k-points, spin-polarised): 47 s on 16 vCPUs (AMD EPYC).", "Together these used 36 vCPU-minutes."]}}